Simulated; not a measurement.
{"formula": "V3Cr3Mn2", "space_group": "Pmmm", "property": "magnetocrystalline anisotropy and orbital moments", "method": {"name": "r²SCAN with spin–orbit coupling, in the projected form, by second variation, summed by tetrahedra", "program": "dft", "known_error": "On 20 ferromagnetic metals in our tests, given their measured structures and orders, it had the measured easy direction for 16 and the anisotropy constant within a factor of two for 10, but another order can reverse its sign. r²SCAN has no unique form for spins that can tilt. On 60 random magnets with small cells, in the DFT code but with smearing, older PAW data and coarser k-meshes, the spin–orbit part in its multicollinear form, which we trust less, differed from the projected form's by a median of 21%, and had the other sign for 6. In the projected form, second variation came within 10% of self-consistent runs for 56 of the 58 of those that had both."}, "notes": ["The anisotropy is for 0 K, and includes the dipolar energy. We haven't tested the orbital moments against measurements.", "The remaining notes are on the crystal's structure and ground state.", "r²SCAN puts the magnetic metals Cr, Fe and Co too low in energy beside many of their compounds, so one that has been made can seem unstable, most of all where that element is among its competing phases.", "r²SCAN can give a metal moments that are too large, or that the real one lacks, and can choose the wrong order.", "r²SCAN's large moments on V or Cr made several metals' volumes over 5% too large in our tests."], "caution": "Some of these results are doubtful; see the notes after them.", "structure": {"cell": {"a": 4.17, "b": 4.187, "c": 5.94}, "sites": [["V", "1a", 0, 0, 0], ["V", "1c", 0, 0, 0.5], ["V", "1f", 0.5, 0.5, 0], ["Cr", "1h", 0.5, 0.5, 0.5], ["Cr", "2r", 0, 0.5, 0.2508], ["Mn", "2s", 0.5, 0, 0.2495]], "relaxed_in": "r²SCAN", "starting_structure": "a calculated one from the Alexandria database"}, "values": {"anisotropy_constant_MJ_per_m3": 0.018, "anisotropy_energy_meV_per_magnetic_atom": 0.0015, "easy_axis": "b", "hard_axis": "a", "direction_is_clear_of_the_k_point_error": true, "spin_magnetisation_T": 0.08, "orbital_moments_μB": {"spins along b": {"V1": -0.026, "V2": -0.023, "V3": -0.02, "Cr1": -0.013, "Cr2": -0.009, "Mn": 0.011}, "spins along c": {"V1": -0.023, "V2": -0.021, "V3": -0.022, "Cr1": -0.016, "Cr2": -0.008, "Mn": 0.01}}}, "ground_state": {"method": "r²SCAN", "program": "dft", "energy_above_hull_meV_per_atom": 21, "magnetic_order": "ferrimagnetic"}, "notes_on_the_results": {"notes": ["In the calculated order, spins are opposed in all of the Cr1–Cr2 pairs at 2.56 Å and in all of the Mn–V1 pairs at 2.56 Å. An element's sites are numbered as they come in the structure. The real crystal's pattern can be another.", "Spin–orbit coupling is added to the collinear state by second variation. In r²SCAN the spin moments within atomic spheres are V1 −1.65, V2 −1.71, V3 −1.69, Cr1 −2.60, Cr2 2.07, Mn 2.60 μB. The magnetic atoms are taken to be those of V1, V2, V3, Cr1, Cr2 and Mn.", "The easiest direction is b. Spins along c cost 0.0015 meV per magnetic atom more, and along a, the hardest, 0.0075. The barrier between the first two is K = 0.0184 MJ/m³, to within about 0.0044 from the k-points and how they are summed.", "In meV per magnetic atom, the energy along c less that along b is made of −0.0001 from spin–orbit coupling in second variation with smearing, +0.0007 from removing the smearing and +0.0009 from the dipolar fields between the atoms (without a sample's shape). Half the change in each element's spin–orbit energy is V −0.0004, Cr −0.0002, Mn +0.0005. That splits what two elements cause together equally between them, and would add up to the first part if second order were exact. The shares leave out what removing the smearing adds, so they are at best a rough guide to which element causes the anisotropy.", "Orbital moments are means over a site's atoms, projected on orthogonalised (Löwdin) atomic orbitals, in second variation, and positive where parallel to the atom's spin.", "The anisotropy field 2|K|/M would be 0.56 T and the hardness 1.85, but no field, magnetic hardness or energy product is given as a value where μ₀M is under 0.2 T.", "The elements' parts nearly cancel, so second variation may be far off a self-consistent result.", "The dipolar part is summed over the spin density of the run without spin–orbit coupling. It leaves out each atom's field on itself, taking an atom to be all the points that lie nearest to it. With touching spheres as the atoms, it would be +0.0011 meV per magnetic atom, in place of +0.0009.", "In its projected form, r²SCAN sees the spin density only along the direction that is being tested, so a tilt of the spins away from that direction has no exchange field.", "The finest k-mesh has 3,600 points. The directions' energies are summed on it by tetrahedra, which have no smearing but converge more slowly with the k-mesh. The density, the spin and orbital moments and the elements' shares have a Gaussian smearing of 0.1 eV. The PAW data and the cutoff, of 528 eV, are the defaults of the DFT code."]}, "run_times": {"this_property": ["r²SCAN single point (8 atoms, 450 k-points, spin-polarised): 48 s on 4 vCPUs (Intel Xeon).", "NumPy and SciPy, dipolar sum over the spin density: 6 s on 4 vCPUs (Intel Xeon).", "r²SCAN single point with force-theorem magnetic anisotropy, continued from the converged state (8 atoms, 450 k-points, 3,600-point k-mesh for the non-self-consistent bands, spin-polarised): 11 min on 4 vCPUs (Intel Xeon).", "Together these used 48 vCPU-minutes."]}}